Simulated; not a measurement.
{"material": "amorphous Si₃₀Ge₂₀Se₃₁Te₁₉", "family": "selector and phase-change alloys", "design": {"base": "Ge", "second": "Si", "second_percent": 30, "third": "Te", "third_percent": 19, "fourth": "Se", "fourth_percent": 31}, "nominal_atomic_percent": {"Ge": 20.0, "Se": 31.0, "Si": 30.0, "Te": 19.0}, "method": "A learned potential (a NEP) cooled 6 melts of about 100 atoms (starting temperature 1200 K) at 0.7 K/ps, under 0.3 GPa, and another, PET-MAD, annealed them. r²SCAN+rVV10 then relaxed each glass's atoms and volume at 0 K. The melts were cooled under a load, which was chosen to bring six trial glasses near their measured densities. So fast a quench leaves more disorder than a real glass has, and the composition may really crystallise or unmix. VASP then calculated the cells in r²SCAN+rVV10 at one k-point, without spin. A learned potential proposes how the ions follow a strain or a field, and directions in which it slides are pinned. That can leave one cell's modulus a fifth too high. The moduli are Voigt's averages, an upper bound. Neighbours are counted within 0.4 Å of the sum of their covalent radii but not across four-membered rings, and their means are over the atoms. The mean bond length averages each kind of bond's median. The formation energy is from the elements' crystals and molecules, with no correction. The electrons' responses are plain r²SCAN's. The spectrum is of independent electrons on a finer mesh, with the empty bands raised by HSE06's shift. Tauc's line is fitted where α is 100,000 to 400,000 per cm. The index is at 1550 nm, from that spectrum alone. The index leaves out the defects' absorption, below the Tauc gap or under 0.25 eV in r²SCAN. A nearly gapless cell's index can be a fifth from the others'.", "check_against_measurements": {"summary": "Against measurements on chalcogenide films and glasses, this method's mean error, and its root-mean-square error in a change, were: density 3% low and 4% (32 cases, and 1 with no value); Young's modulus 14% low and 20% (32 cases); index 7% high and 11% (18 cases); dielectric constant κ 4% high and 24% (8 cases, and 2 with no value); Tauc gap 22% low and 29% (27 cases). Over amorphous materials of all sorts, they were 1% high and 2% for 50 bond lengths, and 1% high and 13% for 53 coordination numbers. Between like materials the Tauc gap did no better than predicting no change. There were too few cases to judge dielectric constant κ. No formation energy or thermal conductivity was compared.", "properties": {"density": {"bar": "met", "least_change_taken_as_resolved": "10%"}, "Young's modulus": {"bar": "missed, with an error in a change of 20%, against a bar of 13% and 44% for predicting no change", "least_change_taken_as_resolved": "22%"}, "refractive index": {"bar": "missed, with an error in a change of 11%, against a bar of 3.5% and 22% for predicting no change", "least_change_taken_as_resolved": "13%"}, "mean bond length": {"bar": "missed, with an error in a change of 2.7% among films, against a bar of 2% and 22% for predicting no change", "least_change_taken_as_resolved": "4%"}, "mean coordination number": {"bar": "missed, with an error in a change of 13% (15% among films), against a bar of 10% and 69% for predicting no change", "least_change_taken_as_resolved": "17%"}}, "failed": {"Tauc gap, between like materials": "an error in a change of 29%, against a bar of 9% and 24% for predicting no change"}}, "remarks": ["Tauc's line is fitted to the cells' mean r²SCAN spectrum of independent electrons, raised by that much, where α is 100,000 to 400,000 cm⁻¹."], "density_g_per_cm3": {"mean": 4.112, "standard_error": 0.026, "cells": 6}, "youngs_modulus_gpa": {"mean": 27.672, "standard_error": 1.18, "cells": 6}, "refractive_index": {"mean": 3.019, "standard_error": 0.029, "cells": 4}, "tauc_gap_ev": {"mean": 1.244, "standard_error": 0.082, "cells": 4}, "mean_coordination": {"mean": 2.997, "standard_error": 0.016, "cells": 6}, "mean_bond_length_angstrom": {"mean": 2.45, "standard_error": 0.006, "cells": 6}, "formation_energy_ev_per_atom": {"mean": -0.108, "standard_error": 0.004, "cells": 6}, "neighbours": {"Ge": {"Ge": {"number": 0.967, "median_distance_angstrom": 2.525}, "Se": {"number": 0.75, "median_distance_angstrom": 2.488}, "Si": {"number": 0.692, "median_distance_angstrom": 2.419}, "Te": {"number": 1.142, "median_distance_angstrom": 2.731}}, "Se": {"Ge": {"number": 0.484, "median_distance_angstrom": 2.488}, "Si": {"number": 1.586, "median_distance_angstrom": 2.296}}, "Si": {"Ge": {"number": 0.461, "median_distance_angstrom": 2.419}, "Se": {"number": 1.639, "median_distance_angstrom": 2.296}, "Si": {"number": 1.189, "median_distance_angstrom": 2.358}, "Te": {"number": 0.711, "median_distance_angstrom": 2.54}}, "Te": {"Ge": {"number": 1.202, "median_distance_angstrom": 2.731}, "Si": {"number": 1.123, "median_distance_angstrom": 2.54}}}, "spectrum": {"note": "Near and below the gap it includes the defect states that so fast a quench leaves.", "photon_energy_ev": [0.2, 0.7, 1.2, 1.7, 2.2, 2.7, 3.2, 3.7, 4.2], "epsilon_2": [0.0, 3.009, 1.717, 2.109, 3.902, 5.708, 7.653, 9.049, 10.327]}, "notes_on_the_results": {"remarks": ["Cell 1 gave no response to a field. The electrons didn't reach self-consistency.", "Cell 2 gave no response to a field. Its gap in r²SCAN is under 0.25 eV, which is too narrow for a finite field.", "Cell 4 gave no response to a field. Its ε∞ was very uneven or far too large, as a level in the gap can make it, and is left out.", "HSE06's highest filled and lowest empty levels at Γ, which may be a defect's, lie 0.77, 0.22, 0.85, 0.91 eV apart in the cells. It puts the six levels on each side of the gap 0.37 eV further apart, on average, than r²SCAN does.", "The cells' own indices are 3.019, 2.937, 3.063, 3.057, and those cells' mean density is 4.078 g/cm³."]}, "run_times": ["melt and quench on a learned NEP in LAMMPS, and an anneal on PET-MAD-S 1.6, 6 runs (100 atoms): 783 to 899 s each on 4 vCPUs (Intel Xeon).", "r²SCAN+rVV10 relaxation in VASP, 6 runs (100 atoms): 367 to 1,435 s each on 16 vCPUs (AMD EPYC, Intel Xeon).", "r²SCAN response to a field in VASP, with no result, 2 runs: 96 to 2,701 s each on 16 vCPUs (AMD EPYC, Intel Xeon).", "r²SCAN+rVV10 elastic constants in VASP, 6 runs (100 atoms): 632 to 953 s each on 16 vCPUs (AMD EPYC, Intel Xeon).", "HSE06 levels in VASP, 4 runs (100 atoms): 135 to 361 s each on 16 vCPUs (AMD EPYC, Intel Xeon).", "r²SCAN optical spectrum in VASP, 4 runs (100 atoms): 414 to 657 s each on 16 vCPUs (AMD EPYC, Intel Xeon).", "r²SCAN response to a field in VASP, 2 runs (100 atoms): 1,214 to 2,034 s each on 16 vCPUs (AMD EPYC, Intel Xeon).", "r²SCAN+rVV10 force constants in VASP, 2 runs (100 atoms): 316 to 404 s each on 16 vCPUs (Intel Xeon)."]}